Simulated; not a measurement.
{"formula": "LaAg6Al2", "space_group": "P4/mmm", "property": "optical response and colour of a metal", "method": {"name": "r²SCAN", "program": "dft", "known_error": "In our tests on 21 metals, its reflectance near 633 nm missed the measured one by 4 percentage points in the median, but by 19 to 28 in copper, TiN and AuAl₂, and in an earlier test by 38 in VN."}, "notes": ["The spectrum is that of independent particles, without local fields or spin–orbit coupling. The free electrons' damping isn't calculated, but taken as 0.1 eV. The transitions between bands are smeared by 0.1 eV, and their lifetimes, which would smooth peaks and dips, are left out.", "A reflectance is a flat surface's at normal incidence, and the colour is that of its mirror reflection in daylight. They and ε are means over polarisations. The film is free-standing and has that mean ε, and the sunlight is AM1.5G. The sphere is far smaller than the wavelength, and a value for a range is a mean over photon energy.", "r²SCAN puts the filled d bands of Ag too high, so any transitions from them begin too low, in a true metal by some tenths of an eV. r²SCAN misplaces the f levels of La, so the transitions from or to them are unreliable.", "The lowest plasmon is taken as the first energy at which ε₁ rises through zero with an ε₂ under 2, or under 5 if that zero is sharp. The strongest peak of energy loss can lie far higher. Over 8 eV ε₁ often grazes zero, so the plasmon can be many eV wide, and another zero could have counted. Its energy hasn't been tested against measurement."], "structure": {"cell": {"a": 4.516, "c": 8.694}, "sites": [["La", "1a", 0, 0, 0], ["Ag", "1b", 0, 0, 0.5], ["Ag", "1d", 0.5, 0.5, 0.5], ["Ag", "4i", 0, 0.5, 0.2998], ["Al", "2h", 0.5, 0.5, 0.1485]], "relaxed_in": "r²SCAN", "starting_structure": "a calculated one from the Alexandria database"}, "values": {"unscreened_plasma_energy_of_free_electrons_eV": 4.83, "least_unscreened_plasma_energy_over_polarisations_eV": 4.72, "polarisation_of_plasmon_and_onset": "none, as they are those of the mean ε", "lowest_plasmon_eV": 9.0, "interband_onset_eV": null, "reflectance_percent": {"450 nm": 65, "550 nm": 67, "633 nm": 69, "650 nm": 69}, "permittivity_at_633_nm": {"ε1": -11, "ε2": 15}, "interband_ε2": {"0.5 eV": 74, "0.75 eV": 60, "1 eV": 49, "1.25 eV": 30, "1.5 eV": 22, "2 eV": 14, "3 eV": 5.0, "5 eV": 6.7}, "plasmonic_quality_−ε1/ε2_at_633_nm": 0.76, "colour_CIELAB": {"L*": 86, "a*": -1, "b*": 2, "C*": 3}, "sunlight_absorbed_by_an_opaque_piece_percent": 29, "daylight_through_a_10_nm_film_percent": 29, "width_of_hyperbolic_range_eV": 0.0, "absorption_of_a_small_sphere_in_water_um2_per_um3": {"400 to 700 nm": 26, "700 to 1350 nm": 3.8}, "mean_interband_ε2_from_800_to_2500_nm": 46}, "ground_state": {"method": "r²SCAN", "program": "dft", "energy_above_hull_meV_per_atom": 39, "magnetic_order": "none"}, "notes_on_the_results": {"notes": ["The free electrons' plasma energy is 4.83 eV (4.7 across c and 5.0 along c). The mean ε₁ first rises through zero at 3.53 eV, but with an ε₂ of 5.0 that is too damped to count as a plasmon. The lowest zero that is sharp, or has little loss, is the plasmon at 9.00 eV.", "Up to 8 eV, the mean ε₂ of the transitions between bands has a local peak of 7.1 at 4.4 eV. It is already over 1 at 0.3 eV, the lowest energy that is looked at, so no onset is given. A clear window, in which it stays under 1 just above the plasmon, is looked for only where the plasmon lies under 5 eV.", "At 633 nm, by axis, ε is −9.3 + 17i across c and −15 + 9.7i along c. Depending on the polarisation, it reflects 64% across c and 78% along c, a contrast of 14 points.", "Between 0.5 and 5 eV, a small sphere of it in water absorbs with its most prominent peak at 3.28 eV, where its cross-section for each volume is 78 μm² per μm³ and ε is −2.9 + 3.0i for the polarisation that absorbs most. The sphere's plasmon needs ε₁ near −3.5 and a small ε₂.", "From 3.73 eV to 4.68 eV, ε₁ is negative for one polarisation and positive for another, and that is the widest of several such stretches. But to count as hyperbolic it has to be larger in size than ε₂ in both, and no such range is 0.05 eV wide. Within that stretch it comes nearest at 4.02 eV, where ε is −1.7 + 7.0i across c and 1.2 + 5.1i along c."]}, "run_times": {"this_property": ["r²SCAN single point with independent-particle optics (9 atoms, 384 k-points, 192-point k-mesh for the optics, 133 bands, k·p interpolation between the k-points): 69 s on 4 vCPUs (AMD EPYC)."]}}